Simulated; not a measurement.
{"formula": "LiGdO2", "space_group": "Pnma", "property": "altermagnetism and spin splitting", "method": {"name": "r²SCAN", "program": "dft", "known_error": "Its classing of a given order agreed with a second analysis for all 137 antiferromagnets in our tests, so it is as sure as the calculated order and structure."}, "notes": ["These values belong to the calculated collinear order, which may well not be the real one, and another order would have others.", "The remaining notes are on the crystal's structure and ground state.", "The gap in r²SCAN is typically 20 to 30% too narrow, by our tests.", "r²SCAN can choose the wrong magnetic order, or give one to a crystal that really has none."], "structure": {"cell": {"a": 11.358, "b": 3.429, "c": 5.306}, "sites": [["Li", "4c", 0.0646, 0.25, 0.096], ["Gd", "4c", 0.3595, 0.25, 0.045], ["O", "4c", 0.0269, 0.25, 0.7448], ["O", "4c", 0.2019, 0.25, 0.2994]], "relaxed_in": "r²SCAN", "starting_structure": "a calculated one from the Materials Project"}, "values": {"is_altermagnet": false, "largest_spin_moment_within_a_sphere_μB": 6.83, "best_other_order_less_best_altermagnet_meV_per_magnetic_atom": -2.2}, "ground_state": {"method": "r²SCAN", "program": "dft", "energy_above_hull_meV_per_atom": 0, "magnetic_order": "antiferromagnetic"}, "notes_on_the_results": {"notes": ["In the calculated order, spins are parallel out to 3.43 Å, and opposed in all of the Gd–Gd pairs at 3.65 Å and in all at 4.02 Å. The real crystal's pattern can be another.", "It isn't an altermagnet, since an inversion takes one spin's atoms to the other's, which makes the two spins' bands the same at every k-point. Of the orders that were searched, the best altermagnet lies 2.2 meV per Gd higher. That compares the best order of each sort on the structure and k-points of the search's rougher runs, and so leaves out what each gains by relaxing."]}}